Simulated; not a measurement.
{"property": "how strain changes a hop's barrier", "host": "zinc-blende GaP", "formula": "GaP", "defect": "As on a site of P paired with a vacancy of P", "symbol": "As_P–v_P", "method": "Plane-wave PAW DFT, in a supercell of 256 sites with one k-point away from Γ, Gaussian smearing of 0.01 eV and no symmetry, at 0 K and without vibrations, dispersion or spin–orbit coupling. The starts are the lowest form and the highest saddle of the lowest path for long-range travel that a search with elastic bands had found in r²SCAN, without strain and with an older build. That path keeps the vacancy within 5.4 Å of the guest. r²SCAN relaxed the atoms to 0.005 eV/Å without strain, and to 0.01 at each strain of the series. The saddle, to twice those forces, came from a minimum-mode search that tested its curvature and order once but not its ends, and was mostly followed by relaxations across that mode and our own Newton steps along it. HSE06 and PBEsol each moved the atoms again, without strain. Each method has its own lattice and elastic constants, and its cutoff's middle is 450 eV in r²SCAN, 390 eV in HSE06 and 390 eV in PBEsol. Each relaxed cell was searched for lower electronic states. A strained one starts from the unstrained structure and magnetic order, so another form may come lower under strain. Dipoles come from the stress less the perfect supercell's, averaged over the defect's own symmetry. Charged formation energies have Kumagai and Oba's correction, with r²SCAN's static permittivity and its slope in the strain. Their dipoles take the band edge's own slope, in place of the program's estimated offset. A barrier is a plain difference of energies.", "known_error": "This kind missed its check against measurements. The main methods missed five measured migration volumes, all small, by 93% of their mean size on average. Only one was in a host with a gap, germanium, where r²SCAN has the right sign but over twice the size. No saddle's anisotropy was checked. A migration volume can depend on the supercell's size, mostly in oxides and Ge. In r²SCAN a larger supercell changed 13 of 77 migration volumes by over 10% and 0.5 Å³, with a median of 19% among those. Ten of them were among the 32 in oxides, and two among the five in Ge.", "definitions": "Strain and stress are positive in tension. The conventional cell's a lies along x and its b in the plane of x and y, and tensors are listed as xx, yy, zz, yz, xz and xy. The elastic dipole is minus the formation energy's slope in the strain, with the atoms' chemical potentials fixed. The relaxation volume is that energy's slope in the pressure, where 1 Å³ is 6.24 meV/GPa. It's the crystal's change of volume at a fixed number of sites. An atom's listed neighbours are only its nearest, and may leave out bonds that are over about a tenth longer. So these volumes and the series leave out the new site that a vacancy's atom may take elsewhere, which its formation volume and enthalpy would include. A charged defect's values depend on where its electrons go, and have the Fermi level tied to the valence band's top unless they name the conduction band. Where a strain splits either edge, dipoles and slopes take its mean. The barrier is the saddle's energy over the lowest form's, which needn't lie beside it, and leaves out the defect's formation. The migration dipole is the saddle's less the mean over the lowest form's orientations, and a positive migration volume means that pressure raises the barrier. Under biaxial strain the crystal is a film on the named plane with a free face, and under uniaxial stress a bar along the named direction with free sides, both by linear elasticity. Slopes are for the printed orientation under each equivalent plane or direction. The series takes at each sign the one that lowers the energy most, as if the defect could turn, and does so for the form and the saddle separately, so it gives the easiest copy of this hop, which needn't be enough for long-range travel. The barrier's slopes hold only while a strain splits the lowest form's orientations by less than kT.", "notes": ["Another saddle on the path lay within 0.15 eV of this one, and could become the highest under strain.", "This charge needn't be the stable one at a given Fermi level.", "At a biaxial strain of -2% in r²SCAN, the saddle may have changed its form, as an atom moved 0.49 Å.", "The series has no value for the saddle at a biaxial strain of +2%, since its run didn't finish."], "host_crystal": {"space_group": "F-43m", "a_b_c_Å": {"r²SCAN": [5.452, 5.452, 5.452], "HSE06": [5.465, 5.465, 5.465], "PBEsol": [5.438, 5.438, 5.438]}, "volume_per_atom_Å3": {"r²SCAN": 20.26, "HSE06": 20.4, "PBEsol": 20.1}, "bulk_modulus_GPa": {"r²SCAN": 88, "HSE06": 88, "PBEsol": 85}, "elastic_constants_in_r²SCAN_GPa": {"C11": 142, "C12": 61, "C44": 73}, "band_gap_eV": {"r²SCAN": 1.85, "HSE06": 2.27, "PBEsol": 1.46}, "gap_under_pressure_meV_per_GPa": {"r²SCAN": -19.1, "HSE06": -20.1, "PBEsol": -21.1}}, "lowest_form": {"charge": -1, "net_spin_μB": 0, "structure_in_r²SCAN": {"point_group_within_0.04_Å": "m", "in_words": "One As has 3 Ga at 2.43 to 2.48 Å and 1 Ga at 2.64 Å, and lies 0.33 Å from a site of P, which in the perfect crystal has 4 neighbours at a mean 2.36 Å. A site of P, which in the perfect crystal has 4 neighbours at a mean 2.36 Å, is empty, with 4 Ga at 1.99 to 2.06 Å from its middle. The host's other largest moves are Ga by 0.64 Å, Ga by 0.54 Å, Ga by 0.54 Å and Ga by 0.51 Å.", "nearest_atoms_Å": ["As -1.25 -1.25 0.04", "Ga 0.33 0.33 1.46", "Ga 0.26 2.23 -1.51", "Ga 2.23 0.26 -1.51", "Ga 2.26 2.26 1.44", "Ga -0.07 -2.79 -1.43", "Ga -2.79 -0.07 -1.43", "Ga -2.74 -2.74 1.34"]}, "Bader_charges_and_volumes_in_r²SCAN": "As -0.76 e and 28.5 Å³; the perfect host's Ga +0.92 e and 14.7 Å³; the perfect host's P -0.92 e and 25.8 Å³", "elastic_dipole_eV": {"r²SCAN": [-14.1, -14.1, 1.8, 0.3, 0.3, -0.1], "HSE06": [-14.3, -14.3, 1.7, 0.3, 0.3, -0.1], "PBEsol": [-14.4, -14.4, -0.2, 0.3, 0.3, -0.1]}, "relaxation_volume_Å3": {"r²SCAN": -16.0, "HSE06": -16.3, "PBEsol": -18.2}, "relaxation_volume_with_the_Fermi_level_at_the_conduction_band_Å3": {"r²SCAN": -13.0, "HSE06": -13.1, "PBEsol": -14.8}}, "saddle": {"charge": -1, "net_spin_μB": 0, "structure_in_r²SCAN": {"point_group_within_0.04_Å": "1", "in_words": "One As has 4 Ga at 2.41 to 2.46 Å, and lies on a site of P, which in the perfect crystal has 4 neighbours at a mean 2.36 Å. One P lies between the sites, with 3 Ga at 2.33 to 2.46 Å and 1 Ga at 2.70 Å. A site of P, which in the perfect crystal has 4 neighbours at a mean 2.36 Å, is empty, with 1 Ga at 1.89 Å, 1 Ga at 2.07 Å, 1 Ga at 2.26 Å and 1 Ga at 2.77 Å from its middle. A site of P, which in the perfect crystal has 4 neighbours at a mean 2.36 Å, is empty, with 2 Ga at 1.91 to 2.01 Å, 1 Ga at 2.46 Å and 1 Ga at 3.08 Å from its middle. The host's other largest moves are Ga by 0.78 Å, Ga by 0.48 Å, Ga by 0.45 Å and Ga by 0.42 Å.", "nearest_atoms_Å": ["P 1.06 0.23 0.70", "As -2.20 -0.95 -1.14", "Ga -0.93 0.96 -0.26", "Ga -0.50 -2.21 2.60", "Ga 1.69 -2.12 0.34", "Ga -0.88 2.78 -2.19", "Ga 1.98 2.73 0.30", "Ga 1.98 0.55 2.88", "Ga -0.80 -2.37 -2.50", "Ga -3.63 0.37 -2.58", "Ga -3.55 -2.39 0.27", "Ga 2.23 0.11 -2.66"]}, "Bader_charges_and_volumes_in_r²SCAN": "As -0.80 e and 27.7 Å³; P -0.84 e and 25.2 Å³", "elastic_dipole_eV": {"r²SCAN": [4.5, -10.1, -7.9, 5.4, 4.3, -0.8], "HSE06": [4.4, -10.8, -7.7, 5.4, 3.9, -0.9], "PBEsol": [2.2, -11.0, -9.5, 4.6, 4.1, -0.7]}, "relaxation_volume_Å3": {"r²SCAN": -8.2, "HSE06": -8.5, "PBEsol": -11.5}, "relaxation_volume_with_the_Fermi_level_at_the_conduction_band_Å3": {"r²SCAN": -5.1, "HSE06": -5.3, "PBEsol": -8.1}}, "hop": {"largest_moves_between_its_ends": "P by (0.7, 1.7, -1.4) Å", "barrier_eV": {"r²SCAN": 2.58, "HSE06": 2.59, "PBEsol": 2.27}, "migration_dipole_eV": {"r²SCAN": [13.3, -1.3, 0.9, 5.4, 4.3, -0.8], "HSE06": [13.4, -1.8, 1.3, 5.4, 3.9, -0.9], "PBEsol": [11.9, -1.4, 0.2, 4.6, 4.1, -0.7]}, "migration_volume_Å3": {"r²SCAN": 7.9, "HSE06": 7.8, "PBEsol": 6.7}, "slopes_of_the_barrier": {"meV_per_%_of_biaxial_strain": {"(0 0 1)": {"r²SCAN": -112, "HSE06": -104, "PBEsol": -103}, "(0 1 0)": {"r²SCAN": -153, "HSE06": -162, "PBEsol": -133}, "(1 0 0)": {"r²SCAN": 117, "HSE06": 120, "PBEsol": 118}}, "meV_per_%_of_strain_under_uniaxial_stress": {"[1 1 0]": {"r²SCAN": -47, "HSE06": -42, "PBEsol": -43}, "[1 -1 0]": {"r²SCAN": -63, "HSE06": -60, "PBEsol": -58}, "[1 0 -1]": {"r²SCAN": -31, "HSE06": -39, "PBEsol": -23}, "[0 1 1]": {"r²SCAN": 2, "HSE06": 4, "PBEsol": 11}, "[0 1 -1]": {"r²SCAN": 113, "HSE06": 113, "PBEsol": 105}, "[1 0 1]": {"r²SCAN": -119, "HSE06": -119, "PBEsol": -107}}}, "classical_rates_with_an_assumed_prefactor_of_1e13_per_s": {"at_400_°C": {"log10_of_hops_per_s": {"r²SCAN": -6.3, "HSE06": -6.4, "PBEsol": -4.0}, "factor_at_1_GPa_of_pressure": {"r²SCAN": 0.43, "HSE06": 0.43, "PBEsol": 0.49}, "range_of_the_methods_in_decades": 2.4}}}, "agreement_of_the_methods": "Each of the defect's volumes and slopes has 3 methods. Of the 14 that aren't close to zero, they agree on every sign, and their range is a median 12% of the largest size.", "series_in_r²SCAN": {"hydrostatic_pressure": {"volume_change_%": [-1.5, 0.0, 1.5], "pressure_GPa": [1.36, 0.0, -1.27], "lowest_form": {"mean_distance_from_As_to_its_4_nearest_Ga_Å": [2.484, 2.497, 2.51], "mean_distance_from_an_empty_site_of_P_to_its_neighbours_Å": [2.001, 2.024, 2.048]}, "saddle": {"mean_distance_from_As_to_its_4_nearest_Ga_Å": [2.418, 2.429, 2.441], "mean_distance_from_an_empty_site_of_P_to_its_neighbours_less_any_that_has_left_its_site_Å": [2.284, 2.307, 2.329]}, "barrier_eV": [2.641, 2.578, 2.512]}, "biaxial_strain_on_(0 0 1)_unless_another_is_named": {"strain_%": [-2.0, -1.0, 0.0, 1.0, 2.0], "stress_GPa": [-3.24, -1.57, 0.0, 1.46, 2.83], "volume_change_per_unit_strain": 1.15, "lowest_form": {"plane": ["(0 0 1)", "(0 0 1)", null, "(0 1 0)", "(0 1 0)"], "mean_distance_from_As_to_its_4_nearest_Ga_Å": [2.475, 2.486, 2.497, 2.507, 2.517], "mean_distance_from_an_empty_site_of_P_to_its_neighbours_Å": [2.006, 2.014, 2.024, 2.047, 2.07]}, "saddle": {"plane": ["(1 0 0)", "(1 0 0)", null, "(0 1 0)", null], "mean_distance_from_As_to_its_4_nearest_Ga_Å": [2.405, 2.418, 2.429, 2.436, null], "mean_distance_from_an_empty_site_of_P_to_its_neighbours_less_any_that_has_left_its_site_Å": [2.255, 2.288, 2.307, 2.328, null]}, "barrier_eV": [2.678, 2.649, 2.578, 2.512, null]}, "uniaxial_stress_along_[1 1 0]_unless_another_is_named": {"strain_%": [-1.0, 0.0, 1.0], "stress_GPa": [-1.52, 0.0, 1.45], "volume_change_per_unit_strain": 0.56, "lowest_form": {"direction": ["[1 1 0]", null, "[0 1 1]"], "mean_distance_from_As_to_its_4_nearest_Ga_Å": [2.49, 2.497, 2.505], "mean_distance_from_an_empty_site_of_P_to_its_neighbours_Å": [2.02, 2.024, 2.035]}, "saddle": {"direction": ["[0 1 -1]", null, "[1 0 1]"], "mean_distance_from_As_to_its_4_nearest_Ga_Å": [2.424, 2.429, 2.432], "mean_distance_from_an_empty_site_of_P_to_its_neighbours_less_any_that_has_left_its_site_Å": [2.301, 2.307, 2.314]}, "barrier_eV": [2.563, 2.578, 2.509]}}, "run_times": ["r²SCAN relaxation and search for lower states of the perfect supercell, in the DFT code (256 atoms): 176 s on 32 vCPUs (AMD EPYC).", "r²SCAN relaxation and search for lower states, in the DFT code (255 atoms): 309 s on 32 vCPUs (AMD EPYC 9755).", "r²SCAN relaxations and searches for lower states under strain of the perfect supercell, in the DFT code, 8 runs (256 atoms): 272 to 649 s each on 32 vCPUs (AMD EPYC).", "r²SCAN relaxations and searches for lower states under strain, in the DFT code (255 atoms): 2,273 s on 32 vCPUs (AMD EPYC 9755).", "r²SCAN saddle search and search for lower states, in the DFT code (255 atoms): 2,983 s on 32 vCPUs (Intel Xeon).", "r²SCAN saddle searches and searches for lower states under strain, in the DFT code (255 atoms): 3,326 s on 32 vCPUs (AMD EPYC).", "HSE06 relaxation and search for lower states of the perfect supercell, in the DFT code (256 atoms): 56 s on one H200.", "HSE06 relaxation and search for lower states, in the DFT code (255 atoms): 75 s on one H100.", "HSE06 saddle search and search for lower states, in the DFT code (255 atoms): 85 s on one H100.", "PBEsol relaxation and search for lower states of the perfect supercell, in the DFT code (256 atoms): 196 s on 16 vCPUs (AMD EPYC).", "PBEsol relaxation and search for lower states, in the DFT code (255 atoms): 403 s on 16 vCPUs (AMD EPYC 9755).", "PBEsol saddle search and search for lower states, in the DFT code (255 atoms): 480 s on 16 vCPUs (AMD EPYC 9755)."]}